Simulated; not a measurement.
{"formula": "In5S5Cl", "space_group": "P2_1/m", "property": "band gap", "method": {"name": "HSE06, without phonons or spin–orbit coupling, but for the values that name the coupling", "program": "dft", "known_error": "In our tests on 150 semiconductors to which it gave 1 to 4 eV, HSE06 missed the measured gap by 0.3 eV on average, and was up to about 1 eV too narrow in ionic ones."}, "notes": ["HSE06's band edges were sought on its k-mesh, at points where the ground state's bands lie at or near their edges, and where its own levels pointed to a narrower gap. So a place that symmetry doesn't fix is usually taken from those bands, and is only rough.", "Coordinates of k are in the reciprocal axes of the conventional cell."], "structure": {"cell": {"a": 8.979, "b": 3.932, "c": 15.253, "beta": 93.8}, "sites": [["In", "2e", 0.0429, 0.25, 0.1445], ["In", "2e", 0.1365, 0.25, 0.5635], ["In", "2e", 0.3665, 0.25, 0.3428], ["In", "2e", 0.6569, 0.25, 0.9457], ["In", "2e", 0.7622, 0.25, 0.2089], ["S", "2e", 0.0344, 0.25, 0.4005], ["S", "2e", 0.1665, 0.25, 1.0008], ["S", "2e", 0.3175, 0.25, 0.6998], ["S", "2e", 0.5348, 0.25, 0.0991], ["S", "2e", 0.791, 0.25, 0.7977], ["Cl", "2e", 0.673, 0.25, 0.4925]], "relaxed_in": "r²SCAN", "starting_structure": "a measured one from the Crystallography Open Database"}, "values": {"band_gap_eV": 1.93, "gap_type": "indirect", "valence_top_at": "near k = (0.16, 0, 0.15)", "conduction_bottom_at": "near k = (0.3, 0, −0.3)", "least_direct_gap_eV": 2.03, "least_direct_gap_at": "near k = (0.16, 0, 0.32)", "band_gap_with_spin_orbit_eV": 1.93}, "ground_state": {"method": "r²SCAN", "program": "dft", "energy_above_hull_meV_per_atom": 7, "band_gap_eV": 1.53, "magnetic_order": "none"}, "notes_on_the_results": {"notes": ["At their nearest, the two edges' k-points lie 0.20 Å⁻¹ apart.", "Spin–orbit coupling doesn't change the gap in r²SCAN on this structure, and so is taken not to change HSE06's."]}, "run_times": {"this_property": ["HSE06 single point with band energies (22 atoms, 24 k-points, bands at 6 k-points): 42 s on 32 vCPUs (AMD EPYC).", "r²SCAN+SOC single point with band energies (22 atoms, 20 k-points, with a search for the band edges over many further k-points): 38 s on 16 vCPUs (AMD EPYC).", "Together these used 33 vCPU-minutes.", "Of these, the runs added for a study of the band edges with spin–orbit coupling (methods run: r²SCAN+SOC) used 10 vCPU-minutes.", "A calculation may also rest on runs that weren't added for it."]}}